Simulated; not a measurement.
{"formula": "Mn5O8", "space_group": "C2/m", "property": "effective masses", "method": {"name": "r²SCAN+U without spin–orbit coupling or phonons, as the bare bands' conductivity masses, averaged over each edge's carriers at 300 K", "program": "The DFT code and BoltzTraP2 26.3.1", "known_error": "We have no test on magnets or on bands as narrow as its electrons', whose masses depend strongly on the functional and the U, and whose real carriers often hop as small polarons."}, "notes": ["A carrier's mass is the harmonic mean over directions.", "The distance to the next band is the least at one k-point, among the states within 0.1 eV of the edge.", "The moments are held in their order, which a real crystal may have lost at 300 K. Another order, even of nearly the same energy, can halve or double a heavy mass.", "These masses can depend strongly on the U, and with the same U two codes differed by a quarter in one of our tests. Real carriers in such a crystal may hop as small polarons, which are left out.", "The remaining notes are on the crystal's structure and ground state.", "In our tests on oxides, the gap in r²SCAN with a U missed measured ones by 0.5 eV on average, and was about as often too wide as too narrow.", "r²SCAN+U can choose the wrong magnetic order, or give one to a crystal that really has none."], "values": {"electron_mass_mₑ": 3.4, "electron_masses_by_direction_mₑ": {"along b": 1.3, "at 4° from c": 9.2, "at 4° from the normal to the bc plane": 36}, "electron_density_of_states_mass_mₑ": 6.8, "effective_density_of_conduction_states_at_300_K_per_cm3": 4.4e+20, "distance_to_the_next_conduction_band_of_its_spin_eV": 0.19, "hole_mass_mₑ": 2.3, "hole_masses_by_direction_mₑ": {"at 18° from the normal to the bc plane": 1.9, "along b": 2.0, "at 18° from c": 4.3}, "hole_density_of_states_mass_mₑ": 3.4, "effective_density_of_valence_states_at_300_K_per_cm3": 1.6e+20, "distance_to_the_next_valence_band_of_its_spin_eV": 0.21}, "structure": {"cell": {"a": 10.357, "b": 5.731, "c": 4.876, "beta": 109.27}, "sites": [["Mn", "2a", 0, 0, 0], ["Mn", "4h", 0, 0.2595, 0.5], ["Mn", "4i", 0.2809, 0, 0.8439], ["O", "4i", 0.1026, 0, 0.4072], ["O", "4i", 0.3944, 0, 0.5644], ["O", "8j", 0.1097, 0.2252, 0.8941]], "relaxed_in": "r²SCAN+U (U = 1.7 eV on Mn)", "starting_structure": "a measured one from the Crystallography Open Database"}, "ground_state": {"method": "r²SCAN+U", "program": "dft", "energy_above_hull_meV_per_atom": 0, "magnetic_order": "antiferromagnetic", "kind_of_order_is_decided_in_this_method": false}, "notes_on_the_results": {"notes": ["The magnetic cell is twice as large as the crystal's primitive cell. That folds the bands, so the next band can be the same one, brought from another wavevector."]}, "run_times": {"this_property": ["r²SCAN+U single point with band energies, 5 runs (26 atoms, 160 k-points, spin-polarised): from 47 s (bands at 66 k-points) to 4.9 min (bands at 320 k-points) on 16 vCPUs, summing to 11 min.", "BoltzTraP2, band interpolation and Boltzmann transport (26 atoms, 16 bands, 566 irreducible k-points): 10 s on 4 vCPUs (Intel Xeon).", "Together these used 3.0 vCPU-hours."]}}